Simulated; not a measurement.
{"formula": "C8H12BiCu2I5N4", "space_group": "P-1", "property": "spin–orbit splittings at the band edges", "method": {"name": "r²SCAN with spin–orbit coupling", "program": "dft", "known_error": "In our tests on 11 semiconductors with no atom heavier than tellurium, r²SCAN's split-off energies were typically 5% under the measured ones (in Carrier and Wei, arXiv:cond-mat/0403409), while its gaps are usually too narrow, and its spin splittings have had only one test against measurement (Sakano et al., arXiv:1205.3005)."}, "notes": ["The bands, and so the gap, were made self-consistent with spin–orbit coupling, with no atom moved.", "The crystal has an inversion, which with time reversal keeps every level twofold, so no band's spins are split.", "Coordinates of k are in the reciprocal axes of the conventional cell.", "The remaining notes are on the crystal's structure and ground state.", "r²SCAN binds monovalent Cu in halides too weakly against divalent Cu and the metal, by 0.3 to 0.5 eV for each Cu atom in our tests against measurement. So it makes the real CuCl, CuBr and CuI unstable, and halides with less Cu too stable.", "r²SCAN+rVV10 puts Cu's and Ag's filled d levels too high, so such a compound's gap is typically 0.6 to 1.1 eV too narrow, and can close.", "With spin–orbit coupling a gap in r²SCAN+rVV10 is usually too narrow, so it needn't be nearer the real one than the gap without."], "caution": "The crystal's structure or ground state is in some doubt; see the notes after the results.", "structure": {"cell": {"a": 8.187, "b": 10.737, "c": 12.988, "alpha": 111.68, "beta": 90.55, "gamma": 90.99}, "sites": [["Bi", "2i", 0.1463, 0.3991, 0.3351], ["Cu", "2i", 0.2947, 0.6795, 0.6008], ["Cu", "2i", 0.4907, 0.1751, 0.8086], ["C", "2i", 0.0313, 0.2387, 0.7877], ["C", "2i", 0.1363, 0.7946, 0.1992], ["C", "2i", 0.2266, 0.979, 0.0147], ["C", "2i", 0.2337, 0.0317, 0.4763], ["C", "2i", 0.3181, 0.0449, 0.9547], ["C", "2i", 0.3269, 0.0649, 0.5778], ["C", "2i", 0.3781, 0.6171, 0.9116], ["C", "2i", 0.4057, 0.4763, 0.8821], ["N", "2i", 0.2722, 0.8189, 0.1905], ["N", "2i", 0.3914, 0.0962, 0.9053], ["N", "2i", 0.3985, 0.0941, 0.6605], ["N", "2i", 0.429, 0.3637, 0.859], ["H", "2i", 0.0525, 0.2223, 0.7008], ["H", "2i", 0.0553, 0.3446, 0.8368], ["H", "2i", 0.1145, 0.1775, 0.8141], ["H", "2i", 0.1517, 0.1133, 0.4821], ["H", "2i", 0.1426, 0.0495, 0.0707], ["H", "2i", 0.1577, 0.8935, 0.9562], ["H", "2i", 0.1635, 0.939, 0.461], ["H", "2i", 0.3146, 0.6335, 0.8435], ["H", "2i", 0.3151, 0.0175, 0.4069], ["H", "2i", 0.3097, 0.9445, 0.0642], ["H", "2i", 0.3043, 0.6536, 0.9859], ["H", "2i", 0.4956, 0.6713, 0.9278], ["I", "2i", 0.073, 0.8543, 0.7009], ["I", "2i", 0.105, 0.3775, 0.1021], ["I", "2i", 0.1908, 0.443, 0.5983], ["I", "2i", 0.3345, 0.6616, 0.3986], ["I", "2i", 0.4394, 0.2224, 0.2848]], "relaxed_in": "r²SCAN+rVV10", "starting_structure": "a measured one from the Crystallography Open Database"}, "values": {"r²SCAN_gap_without_the_coupling_eV": 2.26, "r²SCAN_gap_with_the_coupling_eV": 1.39, "valence_top_at": "near k = (0.17, 0, 0)", "conduction_bottom_at": "zone-boundary point k = (0, 0.5, −0.5)", "valence_spin_splitting_meV": 0, "valence_spin_splitting_coefficient_α_eV_Å": 0, "conduction_spin_splitting_meV": 0, "conduction_spin_splitting_coefficient_α_eV_Å": 0}, "ground_state": {"method": "r²SCAN+rVV10", "program": "dft", "energy_above_hull_meV_per_atom": 209, "magnetic_order": "none"}, "notes_on_the_results": {"notes": ["Without the coupling, neither edge is a threefold level that lies clear of the other bands, so no split-off energy is given.", "The remaining notes are on the crystal's structure and ground state.", "Its volume ends 7% smaller than in the measured structure from which it began. The calculation leaves out thermal and zero-point expansion.", "The ground state's band edges weren't searched for again with spin–orbit coupling, so its gap with that may be too wide."]}, "run_times": {"this_property": ["r²SCAN single point, 2 runs (64 atoms): 17 s (12 k-points) and 21 s (36 k-points) on 16 vCPUs.", "r²SCAN single point with band energies, 2 runs (64 atoms, 12 k-points): 41 s (bands at 52 k-points) and 59 s (bands at 78 k-points) on 16 vCPUs.", "r²SCAN+SOC single point with band energies (64 atoms, 12 k-points, with a search for the band edges over many further k-points): 47 s on 16 vCPUs (AMD EPYC).", "Together these used 49 vCPU-minutes."]}}